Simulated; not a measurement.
{"material": "amorphous La₀.₈Ga₀.₂O₁.₅ on GaN", "family": "amorphous insulators on GaN and silicon carbide", "design": {"channel": "GaN", "host": "La", "guest": "Ga", "share": 0.2, "nitrogen": 0}, "what": "one periodic stack of amorphous La₀.₈Ga₀.₂O₁.₅ and GaN(0001), with two interfaces", "formula": "Ga128La32H18N120O69", "method": "Quenched from the melt with the learned potential PET-MAD, and partly relaxed in r²SCAN with the channel's inner planes held. The barriers use this stack's line-up, HSE06 edges for the channel, and dielectric-dependent PBE0 edges for the vibrating glass. The channel is two mirrored halves, whose backs are capped with hydrogen and face each other across a gap.", "check_against_measurements": {"summary": "Barriers for holes were compared with 18 photoemission values from three groups, mostly of simple oxides on GaN. A change of insulator within one group's values was 0.63 eV off, against 1.03 eV for predicting no change, but among the metal oxides alone it was hardly better than predicting no change. Barriers for electrons failed the same check (1.6 eV off, no better than no change), and oxynitrides, the interface's own dipole and the other properties are unchecked.", "properties": {"barrier for holes": {"bar": "missed, with an error in a change of 0.63 eV, where 0.5 was allowed and predicting no change gives 1.03", "least_change_taken_as_resolved": "0.65 eV"}}, "failed": {"barrier for electrons": "an error in a change of 1.63 eV, against a bar of 0.50 and 1.60 for predicting no change"}}, "known_limit": "Against 12 measured cases on GaN and SiC, ten of this method's conduction edges were within about 0.8 eV, as often high as low. MgO's was about 3 eV too low, and that of an oxide of Al and Ti 1.5 eV too high. So a change in the barrier for electrons between insulators was no better than predicting none.", "caveats": ["By our own rule, a cell is partly crystallised if its cations' strongest Bragg peak is over half a perfect crystal's. Glassy ones have 0.15 to 0.4 of it, and some lie between.", "The hybrid's gaps of these glasses can miss those of real films by about 2 eV either way. Silica's is 9.9 eV against a measured 8.9 (Afanas'ev and Stesmans, 2000), and MgO's barriers on GaN are 2.3 eV for holes and 0.1 for electrons, against a measured 1.2 and 2.8 (Supardan and colleagues, 2019)."], "against_photoemission": "This very pair wasn't compared. In the check's La₂O₃ on GaN, the barrier for holes is 0.97 eV below one group's measured value. This design may miss by another amount.", "quench_ps": 13.8, "partly_crystallised": false, "strongest_bragg_peak_of_the_cations": 0.24, "barriers_ev": {"electrons": 1.801, "holes": 0.215}, "r2scan_gap_at_one_k_point_ev": 2.062, "largest_force_left_ev_angstrom": 0.411, "structure_from_learned_potential": {"lattice_angstrom": [[9.567, 5.524, 0.0], [-9.567, 5.524, 0.0], [0.0, 0.0, 47.2]], "sites_fractional": [["Ga", 0.0026, 0.5092, 0.5956], ["Ga", 0.1735, 0.8384, 0.5962], ["Ga", 0.995, 0.0013, 0.5937], ["Ga", 0.165, 0.3334, 0.5852], ["Ga", 0.3374, 0.6657, 0.5957], ["Ga", 0.3318, 0.1763, 0.5948], ["Ga", 0.5008, 0.4975, 0.5825], ["Ga", 0.6623, 0.8289, 0.5941], ["Ga", 0.5046, 0.0007, 0.597], ["Ga", 0.6668, 0.3316, 0.5959], ["Ga", 0.8298, 0.6609, 0.5959], ["Ga", 0.8347, 0.1728, 0.5951], ["N", 0.1726, 0.671, 0.5815], ["N", 0.3377, 0.0086, 0.5828], ["N", 0.1631, 0.1654, 0.5792], ["N", 0.3334, 0.4994, 0.5788], ["N", 0.4981, 0.8324, 0.581], ["N", 0.5021, 0.3315, 0.5793], ["N", 0.6679, 0.6665, 0.5793], ["N", 0.828, 0.0007, 0.5811], ["N", 0.6673, 0.1671, 0.5811], ["N", 0.8323, 0.4983, 0.5811], ["N", 0.9996, 0.8326, 0.5827], ["N", 0.0012, 0.3401, 0.5809], ["Ga", 0.1672, 0.6676, 0.54], ["Ga", 0.3344, 0.0003, 0.5406], ["Ga", 0.1664, 0.1641, 0.5379], ["Ga", 0.3326, 0.5022, 0.5367], ["Ga", 0.4997, 0.8341, 0.5398], ["Ga", 0.5008, 0.3293, 0.5378], ["Ga", 0.6709, 0.6704, 0.5378], ["Ga", 0.8325, 0.0006, 0.5396], ["Ga", 0.666, 0.166, 0.54], ["Ga", 0.8327, 0.4996, 0.5399], ["Ga", 0.0005, 0.8327, 0.5403], ["Ga", 0.9968, 0.3341, 0.5385], ["N", 0.0, 0.5, 0.5259], ["N", 0.1667, 0.8333, 0.5259], ["N", 0.0, 0.0, 0.5259], ["N", 0.1667, 0.3333, 0.5259], ["N", 0.3333, 0.6667, 0.5259], ["N", 0.3333, 0.1667, 0.5259], ["N", 0.5, 0.5, 0.5259], ["N", 0.6667, 0.8333, 0.5259], ["N", 0.5, 0.0, 0.5259], ["N", 0.6667, 0.3333, 0.5259], ["N", 0.8333, 0.6667, 0.5259], ["N", 0.8333, 0.1667, 0.5259], ["Ga", 0.0, 0.5, 0.4844], ["Ga", 0.1667, 0.8333, 0.4844], ["Ga", 0.0, 0.0, 0.4844], ["Ga", 0.1667, 0.3333, 0.4844], ["Ga", 0.3333, 0.6667, 0.4844], ["Ga", 0.3333, 0.1667, 0.4844], ["Ga", 0.5, 0.5, 0.4844], ["Ga", 0.6667, 0.8333, 0.4844], ["Ga", 0.5, 0.0, 0.4844], ["Ga", 0.6667, 0.3333, 0.4844], ["Ga", 0.8333, 0.6667, 0.4844], ["Ga", 0.8333, 0.1667, 0.4844], ["N", 0.1667, 0.6667, 0.4708], ["N", 0.3333, 1.0, 0.4708], ["N", 0.1667, 0.1667, 0.4708], ["N", 0.3333, 0.5, 0.4708], ["N", 0.5, 0.8333, 0.4708], ["N", 0.5, 0.3333, 0.4708], ["N", 0.6667, 0.6667, 0.4708], ["N", 0.8333, 1.0, 0.4708], ["N", 0.6667, 0.1667, 0.4708], ["N", 0.8333, 0.5, 0.4708], ["N", 0.0, 0.8333, 0.4708], ["N", 1.0, 0.3333, 0.4708], ["Ga", 0.1667, 0.6667, 0.4294], ["Ga", 0.3333, 1.0, 0.4294], ["Ga", 0.1667, 0.1667, 0.4294], ["Ga", 0.3333, 0.5, 0.4294], ["Ga", 0.5, 0.8333, 0.4294], ["Ga", 0.5, 0.3333, 0.4294], ["Ga", 0.6667, 0.6667, 0.4294], ["Ga", 0.8333, 1.0, 0.4294], ["Ga", 0.6667, 0.1667, 0.4294], ["Ga", 0.8333, 0.5, 0.4294], ["Ga", 0.0, 0.8333, 0.4294], ["Ga", 1.0, 0.3333, 0.4294], ["N", 0.0, 0.5, 0.4158], ["N", 0.1667, 0.8333, 0.4158], ["N", 0.0, 0.0, 0.4158], ["N", 0.1667, 0.3333, 0.4158], ["N", 0.3333, 0.6667, 0.4158], ["N", 0.3333, 0.1667, 0.4158], ["N", 0.5, 0.5, 0.4158], ["N", 0.6667, 0.8333, 0.4158], ["N", 0.5, 0.0, 0.4158], ["N", 0.6667, 0.3333, 0.4158], ["N", 0.8333, 0.6667, 0.4158], ["N", 0.8333, 0.1667, 0.4158], ["Ga", 0.0, 0.5, 0.3743], ["Ga", 0.1667, 0.8333, 0.3743], ["Ga", 0.0, 0.0, 0.3743], ["Ga", 0.1667, 0.3333, 0.3743], ["Ga", 0.3333, 0.6667, 0.3743], ["Ga", 0.3333, 0.1667, 0.3743], ["Ga", 0.5, 0.5, 0.3743], ["Ga", 0.6667, 0.8333, 0.3743], ["Ga", 0.5, 0.0, 0.3743], ["Ga", 0.6667, 0.3333, 0.3743], ["Ga", 0.8333, 0.6667, 0.3743], ["Ga", 0.8333, 0.1667, 0.3743], ["N", 0.1667, 0.6667, 0.3608], ["N", 0.3333, 1.0, 0.3608], ["N", 0.1667, 0.1667, 0.3608], ["N", 0.3333, 0.5, 0.3608], ["N", 0.5, 0.8333, 0.3608], ["N", 0.5, 0.3333, 0.3608], ["N", 0.6667, 0.6667, 0.3608], ["N", 0.8333, 1.0, 0.3608], ["N", 0.6667, 0.1667, 0.3608], ["N", 0.8333, 0.5, 0.3608], ["N", 0.0, 0.8333, 0.3608], ["N", 1.0, 0.3333, 0.3608], ["H", 0.3333, 1.0, 0.3392], ["H", 0.1667, 0.1667, 0.3392], ["H", 0.3333, 0.5, 0.3392], ["H", 0.5, 0.8333, 0.3392], ["H", 0.6667, 0.6667, 0.3392], ["H", 0.6667, 0.1667, 0.3392], ["H", 0.8333, 0.5, 0.3392], ["H", 0.0, 0.8333, 0.3392], ["H", 1.0, 0.3333, 0.3392], ["Ga", 0.9967, 0.498, 0.9967], ["Ga", 0.1644, 0.8282, 0.0006], ["Ga", 0.0024, 0.9993, 0.0019], ["Ga", 0.1702, 0.3312, 0.0006], ["Ga", 0.3388, 0.6757, 0.9993], ["Ga", 0.3314, 0.155, 0.9997], ["Ga", 0.5008, 0.4911, 0.9991], ["Ga", 0.6684, 0.8326, 0.0012], ["Ga", 0.5116, 0.0024, 0.0003], ["Ga", 0.666, 0.334, 0.0102], ["Ga", 0.8339, 0.6709, 0.9991], ["Ga", 0.8435, 0.1691, 0.0004], ["N", 0.1632, 0.6605, 0.013], ["N", 0.3383, 0.9922, 0.0136], ["N", 0.1704, 0.1652, 0.0142], ["N", 0.3375, 0.5026, 0.0117], ["N", 0.5051, 0.836, 0.0146], ["N", 0.4946, 0.3247, 0.0152], ["N", 0.6643, 0.6625, 0.0132], ["N", 0.8355, 0.0003, 0.0143], ["N", 0.676, 0.1702, 0.0142], ["N", 0.8343, 0.5034, 0.0131], ["N", 0.0002, 0.8324, 0.0145], ["N", 0.0045, 0.3366, 0.0132], ["Ga", 0.1663, 0.6656, 0.0544], ["Ga", 0.3338, 0.9986, 0.0549], ["Ga", 0.1672, 0.1666, 0.0554], ["Ga", 0.334, 0.501, 0.0542], ["Ga", 0.5002, 0.8331, 0.0555], ["Ga", 0.4965, 0.3324, 0.0565], ["Ga", 0.6664, 0.666, 0.0547], ["Ga", 0.8336, 0.9998, 0.0555], ["Ga", 0.6676, 0.1642, 0.0564], ["Ga", 0.8372, 0.5039, 0.0557], ["Ga", 0.0003, 0.8334, 0.0554], ["Ga", 0.0009, 0.3345, 0.0547], ["N", 0.0, 0.5, 0.0686], ["N", 0.1667, 0.8333, 0.0686], ["N", 0.0, 0.0, 0.0686], ["N", 0.1667, 0.3333, 0.0686], ["N", 0.3333, 0.6667, 0.0686], ["N", 0.3333, 0.1667, 0.0686], ["N", 0.5, 0.5, 0.0686], ["N", 0.6667, 0.8333, 0.0686], ["N", 0.5, 0.0, 0.0686], ["N", 0.6667, 0.3333, 0.0686], ["N", 0.8333, 0.6667, 0.0686], ["N", 0.8333, 0.1667, 0.0686], ["Ga", 0.0, 0.5, 0.11], ["Ga", 0.1667, 0.8333, 0.11], ["Ga", 0.0, 0.0, 0.11], ["Ga", 0.1667, 0.3333, 0.11], ["Ga", 0.3333, 0.6667, 0.11], ["Ga", 0.3333, 0.1667, 0.11], ["Ga", 0.5, 0.5, 0.11], ["Ga", 0.6667, 0.8333, 0.11], ["Ga", 0.5, 0.0, 0.11], ["Ga", 0.6667, 0.3333, 0.11], ["Ga", 0.8333, 0.6667, 0.11], ["Ga", 0.8333, 0.1667, 0.11], ["N", 0.1667, 0.6667, 0.1236], ["N", 0.3333, 1.0, 0.1236], ["N", 0.1667, 0.1667, 0.1236], ["N", 0.3333, 0.5, 0.1236], ["N", 0.5, 0.8333, 0.1236], ["N", 0.5, 0.3333, 0.1236], ["N", 0.6667, 0.6667, 0.1236], ["N", 0.8333, 1.0, 0.1236], ["N", 0.6667, 0.1667, 0.1236], ["N", 0.8333, 0.5, 0.1236], ["N", 0.0, 0.8333, 0.1236], ["N", 1.0, 0.3333, 0.1236], ["Ga", 0.1667, 0.6667, 0.1651], ["Ga", 0.3333, 1.0, 0.1651], ["Ga", 0.1667, 0.1667, 0.1651], ["Ga", 0.3333, 0.5, 0.1651], ["Ga", 0.5, 0.8333, 0.1651], ["Ga", 0.5, 0.3333, 0.1651], ["Ga", 0.6667, 0.6667, 0.1651], ["Ga", 0.8333, 1.0, 0.1651], ["Ga", 0.6667, 0.1667, 0.1651], ["Ga", 0.8333, 0.5, 0.1651], ["Ga", 0.0, 0.8333, 0.1651], ["Ga", 1.0, 0.3333, 0.1651], ["N", 0.0, 0.5, 0.1786], ["N", 0.1667, 0.8333, 0.1786], ["N", 0.0, 0.0, 0.1786], ["N", 0.1667, 0.3333, 0.1786], ["N", 0.3333, 0.6667, 0.1786], ["N", 0.3333, 0.1667, 0.1786], ["N", 0.5, 0.5, 0.1786], ["N", 0.6667, 0.8333, 0.1786], ["N", 0.5, 0.0, 0.1786], ["N", 0.6667, 0.3333, 0.1786], ["N", 0.8333, 0.6667, 0.1786], ["N", 0.8333, 0.1667, 0.1786], ["Ga", 0.0, 0.5, 0.2201], ["Ga", 0.1667, 0.8333, 0.2201], ["Ga", 0.0, 0.0, 0.2201], ["Ga", 0.1667, 0.3333, 0.2201], ["Ga", 0.3333, 0.6667, 0.2201], ["Ga", 0.3333, 0.1667, 0.2201], ["Ga", 0.5, 0.5, 0.2201], ["Ga", 0.6667, 0.8333, 0.2201], ["Ga", 0.5, 0.0, 0.2201], ["Ga", 0.6667, 0.3333, 0.2201], ["Ga", 0.8333, 0.6667, 0.2201], ["Ga", 0.8333, 0.1667, 0.2201], ["N", 0.1667, 0.6667, 0.2337], ["N", 0.3333, 1.0, 0.2337], ["N", 0.1667, 0.1667, 0.2337], ["N", 0.3333, 0.5, 0.2337], ["N", 0.5, 0.8333, 0.2337], ["N", 0.5, 0.3333, 0.2337], ["N", 0.6667, 0.6667, 0.2337], ["N", 0.8333, 1.0, 0.2337], ["N", 0.6667, 0.1667, 0.2337], ["N", 0.8333, 0.5, 0.2337], ["N", 0.0, 0.8333, 0.2337], ["N", 1.0, 0.3333, 0.2337], ["H", 0.3333, 1.0, 0.2553], ["H", 0.1667, 0.1667, 0.2553], ["H", 0.3333, 0.5, 0.2553], ["H", 0.5, 0.8333, 0.2553], ["H", 0.6667, 0.6667, 0.2553], ["H", 0.6667, 0.1667, 0.2553], ["H", 0.8333, 0.5, 0.2553], ["H", 0.0, 0.8333, 0.2553], ["H", 1.0, 0.3333, 0.2553], ["La", 0.8345, 0.7638, 0.7234], ["O", 0.3479, 0.7197, 0.9616], ["O", 0.3408, 0.6203, 0.6329], ["La", 0.9912, 0.8393, 0.6567], ["O", 0.7113, 0.5509, 0.7471], ["O", 0.0323, 0.7649, 0.6982], ["O", 0.0777, 0.4131, 0.6762], ["O", 0.1394, 0.8211, 0.9619], ["O", 0.424, 0.985, 0.7096], ["O", 0.2607, 0.9165, 0.858], ["La", 0.8756, 0.1, 0.7307], ["La", 0.435, 0.1281, 0.6596], ["O", 0.7087, 0.852, 0.7416], ["O", 0.595, 0.6622, 0.8828], ["La", 0.6917, 0.1239, 0.8031], ["O", 0.3686, 0.2644, 0.8754], ["Ga", 0.0448, 0.3165, 0.8149], ["La", 0.6072, 0.1994, 0.7286], ["O", 0.6453, 0.3196, 0.6342], ["O", 0.3679, 0.4944, 0.9161], ["O", 0.7987, 0.6463, 0.6342], ["O", 0.6407, 0.6423, 0.6929], ["La", 0.9705, 0.606, 0.8978], ["O", 0.9649, 0.4745, 0.9581], ["La", 0.8368, 0.3667, 0.6648], ["La", 0.5625, 0.5664, 0.6511], ["O", 0.5701, 0.3171, 0.6916], ["O", 0.6609, 0.8557, 0.8122], ["O", 0.7921, 0.3311, 0.8974], ["La", 0.353, 0.9303, 0.9361], ["O", 0.1487, 0.8061, 0.762], ["O", 0.9435, 0.1573, 0.7908], ["La", 0.1224, 0.587, 0.7574], ["O", 0.1144, 0.2688, 0.8456], ["O", 0.8959, 0.9803, 0.6896], ["La", 0.2058, 0.9673, 0.7258], ["O", 0.5199, 0.4528, 0.9619], ["O", 0.093, 0.4544, 0.8902], ["La", 0.4935, 0.8356, 0.7346], ["O", 0.9243, 0.5661, 0.7924], ["Ga", 0.6997, 0.0012, 0.9444], ["O", 0.1287, 0.3001, 0.7289], ["La", 0.4853, 0.3065, 0.7999], ["O", 0.7172, 0.5186, 0.9132], ["La", 0.9123, 0.2281, 0.8788], ["La", 0.6526, 0.8769, 0.8649], ["La", 0.1183, 0.0429, 0.8671], ["O", 0.4602, 0.0837, 0.8126], ["O", 0.2745, 0.629, 0.715], ["La", 0.1897, 0.5251, 0.9362], ["O", 0.5688, 0.0396, 0.9615], ["O", 0.3701, 0.1934, 0.7495], ["Ga", 0.9991, 0.8429, 0.9455], ["O", 0.7638, 0.0136, 0.909], ["O", 0.8531, 0.2009, 0.6337], ["La", 0.7328, 0.9949, 0.6579], ["O", 0.6577, 0.0558, 0.7543], ["O", 0.5218, 0.9974, 0.6357], ["O", 0.6485, 0.7912, 0.6322], ["O", 0.7491, 0.1545, 0.6939], ["O", 0.1876, 0.8459, 0.6353], ["La", 0.3435, 0.2749, 0.9281], ["Ga", 0.8052, 0.4708, 0.7626], ["La", 0.7046, 0.3303, 0.9385], ["O", 0.1436, 0.0262, 0.8125], ["La", 0.5142, 0.1332, 0.869], ["O", 0.019, 0.0041, 0.7505], ["O", 0.663, 0.3547, 0.8322], ["O", 0.1761, 0.4497, 0.7918], ["O", 0.36, 0.6956, 0.8477], ["O", 0.8592, 0.1603, 0.9601], ["Ga", 0.8565, 0.475, 0.8264], ["O", 0.4175, 0.4517, 0.7694], ["Ga", 0.2068, 0.4469, 0.7038], ["O", 0.4785, 0.9239, 0.8912], ["Ga", 0.0144, 0.1536, 0.9441], ["O", 0.1639, 0.3113, 0.9614], ["O", 0.9068, 0.3409, 0.8296], ["La", 0.1877, 0.2343, 0.7699], ["O", 0.6703, 0.8425, 0.9623], ["La", 0.4905, 0.4341, 0.7231], ["O", 0.9955, 0.0281, 0.6319], ["O", 0.475, 0.4808, 0.8304], ["Ga", 0.3151, 0.7935, 0.8734], ["La", 0.8954, 0.9266, 0.8021], ["O", 0.003, 0.9994, 0.9621], ["O", 0.3303, 0.237, 0.6312], ["La", 0.1431, 0.2121, 0.662], ["La", 0.2503, 0.8914, 0.8071], ["O", 0.0875, 0.1781, 0.9085], ["O", 0.0061, 0.5343, 0.634], ["O", 0.3653, 0.7561, 0.7745], ["O", 0.8966, 0.4215, 0.7368], ["La", 0.4467, 0.6374, 0.8019], ["O", 0.8375, 0.6947, 0.9605], ["O", 0.8988, 0.9642, 0.85], ["O", 0.2101, 0.0681, 0.6803], ["O", 0.6636, 0.3005, 0.7758], ["La", 0.3027, 0.4609, 0.8685], ["La", 0.6347, 0.4956, 0.8667], ["O", 0.6896, 0.0961, 0.8514], ["O", 0.8878, 0.604, 0.8539], ["O", 0.3329, 0.1242, 0.9623], ["O", 0.2145, 0.7235, 0.9065], ["La", 0.2063, 0.6643, 0.6614], ["La", 0.6199, 0.6496, 0.9327], ["O", 0.4973, 0.178, 0.9162], ["O", 0.3437, 0.4245, 0.6847], ["O", 0.0231, 0.8477, 0.9075]]}, "structure_after_r2scan": {"lattice_angstrom": [[9.567, 5.524, 0.0], [-9.567, 5.524, 0.0], [0.0, 0.0, 47.2]], "sites_fractional": [["Ga", 0.0035, 0.5078, 0.5948], ["Ga", 0.1705, 0.8388, 0.5968], ["Ga", 0.999, 0.0031, 0.5922], ["Ga", 0.1665, 0.3331, 0.5866], ["Ga", 0.3381, 0.6692, 0.5959], ["Ga", 0.3332, 0.1807, 0.5957], ["Ga", 0.5002, 0.4996, 0.5844], ["Ga", 0.6691, 0.8317, 0.5959], ["Ga", 0.503, 0.9994, 0.5975], ["Ga", 0.6667, 0.3314, 0.5956], ["Ga", 0.8294, 0.6579, 0.5957], ["Ga", 0.8332, 0.1669, 0.5967], ["N", 0.1727, 0.6731, 0.5813], ["N", 0.3368, 0.0098, 0.5833], ["N", 0.1678, 0.1684, 0.5784], ["N", 0.3332, 0.5012, 0.5792], ["N", 0.5026, 0.8339, 0.5815], ["N", 0.503, 0.3342, 0.5792], ["N", 0.6682, 0.6666, 0.5798], ["N", 0.831, 0.0017, 0.5806], ["N", 0.6673, 0.1659, 0.5816], ["N", 0.8327, 0.4966, 0.5804], ["N", 0.9977, 0.8306, 0.5821], ["N", 0.0003, 0.3361, 0.5814], ["Ga", 0.1675, 0.6683, 0.5403], ["Ga", 0.3343, 0.0009, 0.5412], ["Ga", 0.1672, 0.1651, 0.5378], ["Ga", 0.3327, 0.5021, 0.5374], ["Ga", 0.5008, 0.8344, 0.5405], ["Ga", 0.5008, 0.3305, 0.5383], ["Ga", 0.6704, 0.6701, 0.5386], ["Ga", 0.8322, 0.0006, 0.5398], ["Ga", 0.6662, 0.1658, 0.5406], ["Ga", 0.8328, 0.4994, 0.5398], ["Ga", 0.0002, 0.8321, 0.5404], ["Ga", 0.9968, 0.3333, 0.5393], ["N", 0.0, 0.5, 0.5259], ["N", 0.1667, 0.8333, 0.5259], ["N", 0.0, 0.0, 0.5259], ["N", 0.1667, 0.3333, 0.5259], ["N", 0.3333, 0.6667, 0.5259], ["N", 0.3333, 0.1667, 0.5259], ["N", 0.5, 0.5, 0.5259], ["N", 0.6667, 0.8333, 0.5259], ["N", 0.5, 0.0, 0.5259], ["N", 0.6667, 0.3333, 0.5259], ["N", 0.8333, 0.6667, 0.5259], ["N", 0.8333, 0.1667, 0.5259], ["Ga", 0.0, 0.5, 0.4844], ["Ga", 0.1667, 0.8333, 0.4844], ["Ga", 0.0, 0.0, 0.4844], ["Ga", 0.1667, 0.3333, 0.4844], ["Ga", 0.3333, 0.6667, 0.4844], ["Ga", 0.3333, 0.1667, 0.4844], ["Ga", 0.5, 0.5, 0.4844], ["Ga", 0.6667, 0.8333, 0.4844], ["Ga", 0.5, 0.0, 0.4844], ["Ga", 0.6667, 0.3333, 0.4844], ["Ga", 0.8333, 0.6667, 0.4844], ["Ga", 0.8333, 0.1667, 0.4844], ["N", 0.1667, 0.6667, 0.4708], ["N", 0.3333, 1.0, 0.4708], ["N", 0.1667, 0.1667, 0.4708], ["N", 0.3333, 0.5, 0.4708], ["N", 0.5, 0.8333, 0.4708], ["N", 0.5, 0.3333, 0.4708], ["N", 0.6667, 0.6667, 0.4708], ["N", 0.8333, 1.0, 0.4708], ["N", 0.6667, 0.1667, 0.4708], ["N", 0.8333, 0.5, 0.4708], ["N", 0.0, 0.8333, 0.4708], ["N", 1.0, 0.3333, 0.4708], ["Ga", 0.1667, 0.6667, 0.4294], ["Ga", 0.3333, 1.0, 0.4294], ["Ga", 0.1667, 0.1667, 0.4294], ["Ga", 0.3333, 0.5, 0.4294], ["Ga", 0.5, 0.8333, 0.4294], ["Ga", 0.5, 0.3333, 0.4294], ["Ga", 0.6667, 0.6667, 0.4294], ["Ga", 0.8333, 1.0, 0.4294], ["Ga", 0.6667, 0.1667, 0.4294], ["Ga", 0.8333, 0.5, 0.4294], ["Ga", 0.0, 0.8333, 0.4294], ["Ga", 1.0, 0.3333, 0.4294], ["N", 0.0, 0.5, 0.4158], ["N", 0.1667, 0.8333, 0.4158], ["N", 0.0, 0.0, 0.4158], ["N", 0.1667, 0.3333, 0.4158], ["N", 0.3333, 0.6667, 0.4158], ["N", 0.3333, 0.1667, 0.4158], ["N", 0.5, 0.5, 0.4158], ["N", 0.6667, 0.8333, 0.4158], ["N", 0.5, 0.0, 0.4158], ["N", 0.6667, 0.3333, 0.4158], ["N", 0.8333, 0.6667, 0.4158], ["N", 0.8333, 0.1667, 0.4158], ["Ga", 0.0, 0.5, 0.3743], ["Ga", 0.1667, 0.8333, 0.3743], ["Ga", 0.0, 0.0, 0.3743], ["Ga", 0.1667, 0.3333, 0.3743], ["Ga", 0.3333, 0.6667, 0.3743], ["Ga", 0.3333, 0.1667, 0.3743], ["Ga", 0.5, 0.5, 0.3743], ["Ga", 0.6667, 0.8333, 0.3743], ["Ga", 0.5, 0.0, 0.3743], ["Ga", 0.6667, 0.3333, 0.3743], ["Ga", 0.8333, 0.6667, 0.3743], ["Ga", 0.8333, 0.1667, 0.3743], ["N", 0.1667, 0.6667, 0.3608], ["N", 0.3333, 1.0, 0.3608], ["N", 0.1667, 0.1667, 0.3608], ["N", 0.3333, 0.5, 0.3608], ["N", 0.5, 0.8333, 0.3608], ["N", 0.5, 0.3333, 0.3608], ["N", 0.6667, 0.6667, 0.3608], ["N", 0.8333, 1.0, 0.3608], ["N", 0.6667, 0.1667, 0.3608], ["N", 0.8333, 0.5, 0.3608], ["N", 0.0, 0.8333, 0.3608], ["N", 1.0, 0.3333, 0.3608], ["H", 0.3333, 1.0, 0.3392], ["H", 0.1667, 0.1667, 0.3392], ["H", 0.3333, 0.5, 0.3392], ["H", 0.5, 0.8333, 0.3392], ["H", 0.6667, 0.6667, 0.3392], ["H", 0.6667, 0.1667, 0.3392], ["H", 0.8333, 0.5, 0.3392], ["H", 0.0, 0.8333, 0.3392], ["H", 1.0, 0.3333, 0.3392], ["Ga", 0.994, 0.4969, 0.9967], ["Ga", 0.162, 0.8275, 0.0003], ["Ga", 0.0007, 0.999, 0.0018], ["Ga", 0.1681, 0.3306, 0.0004], ["Ga", 0.337, 0.675, 0.9988], ["Ga", 0.3292, 0.1548, 0.9994], ["Ga", 0.4983, 0.4901, 0.9989], ["Ga", 0.6669, 0.8322, 0.0012], ["Ga", 0.508, 0.001, 0.0002], ["Ga", 0.665, 0.3338, 0.0097], ["Ga", 0.8317, 0.6705, 0.9988], ["Ga", 0.8412, 0.1684, 0.0002], ["N", 0.1617, 0.6601, 0.013], ["N", 0.336, 0.9917, 0.0136], ["N", 0.1685, 0.1649, 0.0143], ["N", 0.3354, 0.5018, 0.0119], ["N", 0.5032, 0.8355, 0.0146], ["N", 0.4934, 0.3239, 0.0152], ["N", 0.6625, 0.6618, 0.0133], ["N", 0.8342, 0.0002, 0.0144], ["N", 0.6738, 0.1693, 0.0141], ["N", 0.8326, 0.5035, 0.0134], ["N", 0.9983, 0.8321, 0.0145], ["N", 0.0024, 0.3355, 0.0133], ["Ga", 0.1661, 0.6656, 0.0541], ["Ga", 0.3335, 0.9985, 0.0546], ["Ga", 0.1669, 0.1666, 0.0551], ["Ga", 0.3336, 0.501, 0.0539], ["Ga", 0.4998, 0.833, 0.0552], ["Ga", 0.4963, 0.3323, 0.0562], ["Ga", 0.6661, 0.6659, 0.0545], ["Ga", 0.8335, 0.9998, 0.0553], ["Ga", 0.6675, 0.1643, 0.056], ["Ga", 0.837, 0.5039, 0.0554], ["Ga", 0.0, 0.8334, 0.0552], ["Ga", 0.0008, 0.3344, 0.0545], ["N", 0.0, 0.5, 0.0686], ["N", 0.1667, 0.8333, 0.0686], ["N", 0.0, 0.0, 0.0686], ["N", 0.1667, 0.3333, 0.0686], ["N", 0.3333, 0.6667, 0.0686], ["N", 0.3333, 0.1667, 0.0686], ["N", 0.5, 0.5, 0.0686], ["N", 0.6667, 0.8333, 0.0686], ["N", 0.5, 0.0, 0.0686], ["N", 0.6667, 0.3333, 0.0686], ["N", 0.8333, 0.6667, 0.0686], ["N", 0.8333, 0.1667, 0.0686], ["Ga", 0.0, 0.5, 0.11], ["Ga", 0.1667, 0.8333, 0.11], ["Ga", 0.0, 0.0, 0.11], ["Ga", 0.1667, 0.3333, 0.11], ["Ga", 0.3333, 0.6667, 0.11], ["Ga", 0.3333, 0.1667, 0.11], ["Ga", 0.5, 0.5, 0.11], ["Ga", 0.6667, 0.8333, 0.11], ["Ga", 0.5, 0.0, 0.11], ["Ga", 0.6667, 0.3333, 0.11], ["Ga", 0.8333, 0.6667, 0.11], ["Ga", 0.8333, 0.1667, 0.11], ["N", 0.1667, 0.6667, 0.1236], ["N", 0.3333, 1.0, 0.1236], ["N", 0.1667, 0.1667, 0.1236], ["N", 0.3333, 0.5, 0.1236], ["N", 0.5, 0.8333, 0.1236], ["N", 0.5, 0.3333, 0.1236], ["N", 0.6667, 0.6667, 0.1236], ["N", 0.8333, 1.0, 0.1236], ["N", 0.6667, 0.1667, 0.1236], ["N", 0.8333, 0.5, 0.1236], ["N", 0.0, 0.8333, 0.1236], ["N", 1.0, 0.3333, 0.1236], ["Ga", 0.1667, 0.6667, 0.1651], ["Ga", 0.3333, 1.0, 0.1651], ["Ga", 0.1667, 0.1667, 0.1651], ["Ga", 0.3333, 0.5, 0.1651], ["Ga", 0.5, 0.8333, 0.1651], ["Ga", 0.5, 0.3333, 0.1651], ["Ga", 0.6667, 0.6667, 0.1651], ["Ga", 0.8333, 1.0, 0.1651], ["Ga", 0.6667, 0.1667, 0.1651], ["Ga", 0.8333, 0.5, 0.1651], ["Ga", 0.0, 0.8333, 0.1651], ["Ga", 1.0, 0.3333, 0.1651], ["N", 0.0, 0.5, 0.1786], ["N", 0.1667, 0.8333, 0.1786], ["N", 0.0, 0.0, 0.1786], ["N", 0.1667, 0.3333, 0.1786], ["N", 0.3333, 0.6667, 0.1786], ["N", 0.3333, 0.1667, 0.1786], ["N", 0.5, 0.5, 0.1786], ["N", 0.6667, 0.8333, 0.1786], ["N", 0.5, 0.0, 0.1786], ["N", 0.6667, 0.3333, 0.1786], ["N", 0.8333, 0.6667, 0.1786], ["N", 0.8333, 0.1667, 0.1786], ["Ga", 0.0, 0.5, 0.2201], ["Ga", 0.1667, 0.8333, 0.2201], ["Ga", 0.0, 0.0, 0.2201], ["Ga", 0.1667, 0.3333, 0.2201], ["Ga", 0.3333, 0.6667, 0.2201], ["Ga", 0.3333, 0.1667, 0.2201], ["Ga", 0.5, 0.5, 0.2201], ["Ga", 0.6667, 0.8333, 0.2201], ["Ga", 0.5, 0.0, 0.2201], ["Ga", 0.6667, 0.3333, 0.2201], ["Ga", 0.8333, 0.6667, 0.2201], ["Ga", 0.8333, 0.1667, 0.2201], ["N", 0.1667, 0.6667, 0.2337], ["N", 0.3333, 1.0, 0.2337], ["N", 0.1667, 0.1667, 0.2337], ["N", 0.3333, 0.5, 0.2337], ["N", 0.5, 0.8333, 0.2337], ["N", 0.5, 0.3333, 0.2337], ["N", 0.6667, 0.6667, 0.2337], ["N", 0.8333, 1.0, 0.2337], ["N", 0.6667, 0.1667, 0.2337], ["N", 0.8333, 0.5, 0.2337], ["N", 0.0, 0.8333, 0.2337], ["N", 1.0, 0.3333, 0.2337], ["H", 0.3333, 1.0, 0.2553], ["H", 0.1667, 0.1667, 0.2553], ["H", 0.3333, 0.5, 0.2553], ["H", 0.5, 0.8333, 0.2553], ["H", 0.6667, 0.6667, 0.2553], ["H", 0.6667, 0.1667, 0.2553], ["H", 0.8333, 0.5, 0.2553], ["H", 0.0, 0.8333, 0.2553], ["H", 1.0, 0.3333, 0.2553], ["La", 0.8159, 0.7733, 0.7236], ["O", 0.3437, 0.7155, 0.9612], ["O", 0.3364, 0.6317, 0.6331], ["La", 0.9689, 0.846, 0.6561], ["O", 0.7031, 0.6082, 0.7581], ["O", 0.0034, 0.7801, 0.6988], ["O", 0.0674, 0.4095, 0.6769], ["O", 0.1336, 0.8193, 0.9621], ["O", 0.4047, 0.9947, 0.7083], ["O", 0.234, 0.9023, 0.8574], ["La", 0.8533, 0.1105, 0.7299], ["La", 0.4089, 0.1105, 0.6605], ["O", 0.6682, 0.8694, 0.7218], ["O", 0.5957, 0.6706, 0.8841], ["La", 0.6736, 0.1311, 0.8033], ["O", 0.3484, 0.2535, 0.8743], ["Ga", 0.0214, 0.3143, 0.8164], ["La", 0.5971, 0.2161, 0.7279], ["O", 0.6391, 0.3247, 0.6337], ["O", 0.3573, 0.4883, 0.9151], ["O", 0.8014, 0.6305, 0.6338], ["O", 0.6466, 0.6121, 0.6935], ["La", 0.9539, 0.5999, 0.8979], ["O", 0.9573, 0.4703, 0.9587], ["La", 0.8341, 0.3602, 0.6636], ["La", 0.5729, 0.4986, 0.654], ["O", 0.5458, 0.3201, 0.6888], ["O", 0.6407, 0.86, 0.8098], ["O", 0.7821, 0.3314, 0.8985], ["La", 0.3448, 0.9276, 0.9354], ["O", 0.1222, 0.8031, 0.7606], ["O", 0.919, 0.1599, 0.7919], ["La", 0.0906, 0.5763, 0.7576], ["O", 0.0899, 0.2584, 0.8462], ["O", 0.9092, 0.022, 0.6859], ["La", 0.1834, 0.974, 0.7256], ["O", 0.5097, 0.4482, 0.9619], ["O", 0.0777, 0.4491, 0.8908], ["La", 0.459, 0.8463, 0.7354], ["O", 0.91, 0.5589, 0.794], ["Ga", 0.6907, 0.9984, 0.9445], ["O", 0.0842, 0.3318, 0.7353], ["La", 0.4474, 0.2933, 0.8018], ["O", 0.6983, 0.5117, 0.9134], ["La", 0.8926, 0.2198, 0.8793], ["La", 0.6304, 0.8713, 0.8635], ["La", 0.0978, 0.0336, 0.8663], ["O", 0.439, 0.0768, 0.8122], ["O", 0.2525, 0.6369, 0.7145], ["La", 0.1792, 0.5208, 0.9355], ["O", 0.5603, 0.0376, 0.9616], ["O", 0.3397, 0.1974, 0.7498], ["Ga", 0.993, 0.8411, 0.9455], ["O", 0.7463, 0.0088, 0.9088], ["O", 0.8377, 0.1811, 0.6354], ["La", 0.6934, 0.9721, 0.6636], ["O", 0.6386, 0.0654, 0.7546], ["O", 0.5066, 0.9891, 0.6362], ["O", 0.6841, 0.8094, 0.6334], ["O", 0.7315, 0.168, 0.6944], ["O", 0.1745, 0.8454, 0.6358], ["La", 0.3308, 0.2701, 0.9272], ["Ga", 0.7784, 0.4966, 0.7651], ["La", 0.6873, 0.3246, 0.9384], ["O", 0.1271, 0.0293, 0.8121], ["La", 0.4902, 0.1247, 0.8678], ["O", 0.9828, 0.0067, 0.7498], ["O", 0.6399, 0.3467, 0.832], ["O", 0.1548, 0.452, 0.795], ["O", 0.3448, 0.6887, 0.8488], ["O", 0.8517, 0.1555, 0.9604], ["Ga", 0.8338, 0.4695, 0.8275], ["O", 0.3883, 0.4543, 0.7699], ["Ga", 0.189, 0.4512, 0.7065], ["O", 0.4577, 0.9183, 0.8905], ["Ga", 0.0063, 0.1508, 0.9442], ["O", 0.156, 0.3088, 0.9614], ["O", 0.8864, 0.3389, 0.8323], ["La", 0.1623, 0.2431, 0.7698], ["O", 0.6668, 0.8422, 0.9626], ["La", 0.482, 0.443, 0.7273], ["O", 0.0236, 0.0433, 0.6291], ["O", 0.4537, 0.4787, 0.8309], ["Ga", 0.2936, 0.7856, 0.8732], ["La", 0.8767, 0.9278, 0.802], ["O", 0.9985, 0.9982, 0.9622], ["O", 0.3392, 0.255, 0.6314], ["La", 0.1212, 0.2112, 0.6632], ["La", 0.226, 0.8824, 0.8054], ["O", 0.0753, 0.1738, 0.9086], ["O", 0.0053, 0.5247, 0.6328], ["O", 0.3307, 0.7524, 0.7767], ["O", 0.8543, 0.4474, 0.7356], ["La", 0.4217, 0.6364, 0.802], ["O", 0.8315, 0.693, 0.9604], ["O", 0.8765, 0.9569, 0.85], ["O", 0.1964, 0.0653, 0.6796], ["O", 0.6297, 0.3206, 0.774], ["La", 0.2791, 0.4505, 0.8677], ["La", 0.6141, 0.4925, 0.8667], ["O", 0.6707, 0.093, 0.8513], ["O", 0.8642, 0.5985, 0.8548], ["O", 0.3246, 0.1217, 0.9623], ["O", 0.1989, 0.7172, 0.907], ["La", 0.1975, 0.6653, 0.6608], ["La", 0.608, 0.6474, 0.9325], ["O", 0.4815, 0.1714, 0.9157], ["O", 0.3186, 0.4075, 0.6933], ["O", 0.016, 0.8473, 0.9077]]}, "definitions": "The barrier for holes is the channel's valence edge less the insulator's, and that for electrons is the insulator's conduction edge less the channel's. By our own rule, the glass's valence edge passes over one filled level for every 20 anions, which in oxides usually puts it 0.2 to 0.7 eV under the highest, and with nitrogen can put it further. Its conduction edge passes over up to as many empty levels that are spread over fewer than ten atoms.", "run_times": ["r²SCAN and HSE06 on the channel's crystal (4 atoms): 11 s on 16 vCPUs (Intel Xeon).", "melt, quench and vibrations of the glass with PET-MAD, 6 runs (100 atoms): 1,781 to 2,441 s each on 4 vCPUs (AMD EPYC).", "r²SCAN relaxation of the glass in the DFT code, 6 runs (100 atoms): 227 to 1,000 s each on 16 vCPUs (AMD EPYC, Intel Xeon).", "levels of the glass in the DFT code, once with HSE06 and twice with dielectric-dependent PBE0, 6 runs (100 atoms): 299 to 609 s each on 16 vCPUs (AMD EPYC).", "melt and quench of the insulator on the channel with PET-MAD, 10 runs (277 atoms): 697 to 1,964 s each on 16 vCPUs (AMD EPYC, Intel Xeon).", "r²SCAN relaxation of the stack in the DFT code, 10 runs (367 atoms): 498 to 1,715 s each on 16 vCPUs (AMD EPYC, Intel Xeon)."]}